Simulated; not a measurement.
{"formula": "Y6SiSe2S3", "space_group": "C2/m", "property": "Bader charges", "method": {"name": "r²SCAN, with Bader's analysis of the density", "program": "our DFT code", "known_error": "In our tests on over 100 crystals, our DFT code's and VASP's mean charges of an element differed by 0.01 e in the median, and by about 0.3 e at most, in perchlorates, where our DFT code's match a calculation with all the electrons."}, "notes": ["A Bader charge is not an oxidation state: in a salt it's usually smaller, and in an alloy it also counts how the atoms share the space.", "Our own script averages the atoms' charges, and gives any maximum of the density on a bond between two like atoms of a non-metal or metalloid to those atoms.", "Electrons between the atoms, as in an electride, count as an atom's unless the density has a maximum there."], "values": {"mean_charges_e": {"Y": 1.73, "Si": -2.26, "Se": -1.55, "S": -1.67}, "mean_basin_volumes_Å3": {"Y": 15.7, "Si": 32.8, "Se": 31.1, "S": 28.0}}, "structure": {"cell": {"a": 6.964, "b": 12.059, "c": 6.908, "beta": 109.57}, "sites": [["Y", "4i", 0.2337, 0, 0.7427], ["Y", "8j", 0.2455, 0.1598, 0.2576], ["Si", "2a", 0, 0, 0], ["Se", "4g", 0, 0.3336, 0], ["S", "2d", 0, 0.5, 0.5], ["S", "4h", 0, 0.1706, 0.5]], "relaxed_in": "r²SCAN", "starting_structure": "a calculated one from the Alexandria database"}, "ground_state": {"method": "r²SCAN", "program": "our DFT code", "energy_above_hull_meV_per_atom": 9, "magnetic_order": "none"}, "run_times": {"this_property": ["Our DFT code, r²SCAN single point with Bader charges (12 atoms, 7×7×7 k-mesh): 13 s on 16 vCPUs (AMD EPYC)."]}}